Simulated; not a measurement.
{"material": "amorphous SiO₂/largely crystalline HfO₂ with an oxide layer of P, at 3.6×10¹⁴ cations/cm²", "family": "thinner and thicker dipole layers between amorphous silica and largely crystalline hafnia", "design": {"dopant": "P", "codopant": null, "share": 50, "cations": 4}, "added_cations_1e14_per_cm2": {"P": 3.63}, "method": "Learned potentials made this structure. NEP89 quenched the two films, and PET-MAD relaxed them, and then, with every mass set to 25 u, melted the middle of the stack at 5000 K, held it at 3200 K for 4.5 ps, cooled it to 1400 K in 9 ps and then to 100 K, and relaxed it. r²SCAN at 500 eV (PAW, Γ point, dipole correction) then relaxed it for up to 12 steps, towards 0.12 eV/Å. Atoms tagged 0 stayed where the potentials put them, and those tagged 2 moved as one body. The undoped stacks' and crystalline oxides' values were calculated beforehand in the DFT code, with the same PAW files. A threshold shift is the vacuum step of a blank, which is the same stack with a layer of HfO₂, less this stack's. In trials with P alone, at eight cations a cell, no chain of bonds joined the silica to the hafnia in 3 of 16 cells. The shift of such a cell is that of two separate faces with the oxide between them, and not of a bonded gate stack. The blank's layer has as many cations as this one. What HSE06 adds to the blank is taken from a blank with eight. No cell was tested for whether bonds still join the silica to the hafnia.", "check_against_measurements": "At this dose the method failed its check. With La, Al and Y, mean shifts from the blank were 0.165 V off, where predicting no shift gives 0.166, though the three came out in the measured order. From the stack with no layer, which wasn't the check's zero, they were 0.05 V off. The measured values were interpolated or scaled from other doses, and the other elements and quantities are unchecked at this one. No measured shift was compared for P.", "limits": "There is no silicon channel, gate metal or fixed charge, and the layer was put at the interface by hand. The potentials have no explicit long-range electrostatics. PET-MAD's energies favour large dipoles more than r²SCAN's do, so it probably exaggerates differences between layers. The slab's free faces can set its gap. The melt's height is fixed by an assumed volume for each oxide, which the added thickness mostly repeats.", "note": "This is one small glass. Its step scatters from glass to glass by 0.6 to 1.2 V, depending on the layer, so only the mean of many is a prediction. A state's shares are as the DFT code divides it among the atoms, and another division would give other shares.", "zero_of_the_shifts": "The blank only adds HfO₂ to HfO₂, which should shift nothing, yet its vacuum step lies 0.21 ± 0.05 V from that of the stack with no layer, for an unknown cause. So the zero of these shifts is unsure by about that much, and those from the blank were mostly more negative than the measured ones.", "threshold_shift_of_all_cells_V": {"mean": -0.43, "standard_error": 0.091, "cells": 123, "mean_from_the_stack_with_no_layer": -0.207}, "r2SCAN": {"vacuum_step_hafnia_less_silica_eV": 0.166, "slab_gap_eV": 4.013, "highest_filled_state_shares": {"Si": 0.0, "O": 0.95, "Hf": 0.05, "P": 0.0}, "lowest_empty_state_shares": {"Si": 0.28, "O": 0.68, "Hf": 0.0, "P": 0.04}, "threshold_shift_V": -1.504, "largest_force_left_eV_per_angstrom": 0.11, "dopants": {"P": {"effective_coordination_number": 3.96, "oxygen_bond_angstrom": 1.534, "share_of_its_oxygens_on_Si": 0.44, "share_of_its_oxygens_on_Hf": 0.56}}, "Si_O_Si_bridges": 42, "oxygens_on_one_Si": 12, "O_O_bonds": 0}, "structure_from_the_learned_potentials": {"cell_angstrom": [10.5, 10.5, 29.0], "elements": "Si O O O O Si Si O O O Si O Si O O Si Si O Si Si O O O O O O O Si O O Si O O O O O O O Si O Si Si O O Si O Si O O O O Si O O O O Si O O O Si O O Si O O Si O O Si Si Si O O O O Hf O O Hf Hf O O O O O Hf O O O O O Hf O O O Hf O O O O O O Hf O O Hf Hf Hf O O O O O Hf O O Hf Hf Hf O O Hf O O Hf O O O O Hf Hf O O Hf O Hf O Hf Hf O Hf Hf O O O O P O P O P O P O O O O", "tags": "11111010010010001101010101001101001111001001101010010010000111100101101111211121121112111212112221221111212212122111111222222121212211222212222211111111111111", "positions_angstrom": [[6.275, 5.388, 12.998], [5.994, 6.347, 11.523], [1.791, 8.588, 12.198], [5.26, 0.152, 17.464], [7.88, 5.075, 12.926], [1.683, 9.349, 6.196], [9.113, 7.026, 9.863], [3.358, 4.165, 8.792], [4.925, 0.256, 5.953], [8.57, 8.432, 10.578], [9.61, 0.079, 6.38], [5.833, 0.377, 8.42], [3.085, 1.938, 11.767], [0.012, 7.313, 9.072], [5.95, 8.423, 5.624], [5.747, 9.278, 8.69], [7.994, 2.138, 10.296], [2.451, 3.361, 12.224], [7.364, 8.308, 6.468], [5.908, 2.432, 12.348], [2.105, 6.207, 8.039], [0.076, 4.452, 12.609], [8.967, 1.576, 6.202], [7.011, 1.795, 13.358], [4.511, 8.769, 7.745], [8.384, 0.61, 10.678], [7.072, 8.589, 8.051], [4.584, 9.181, 6.15], [8.824, 3.343, 11.036], [2.088, 0.738, 12.183], [1.116, 0.447, 8.501], [4.5, 1.654, 12.5], [8.209, 4.13, 6.892], [3.106, 8.949, 5.473], [0.435, 6.788, 15.198], [2.302, 5.993, 12.708], [6.463, 2.336, 10.814], [7.485, 9.519, 17.115], [8.014, 2.541, 7.124], [8.266, 6.064, 8.792], [0.42, 5.328, 15.897], [0.682, 6.831, 7.667], [0.907, 7.991, 6.589], [10.221, 9.973, 12.069], [8.718, 9.781, 11.537], [1.533, 2.036, 8.486], [7.563, 0.456, 14.092], [8.243, 2.182, 8.696], [1.579, 5.117, 10.458], [2.145, 10.183, 7.508], [6.48, 2.259, 6.716], [1.25, 9.993, 11.58], [10.131, 0.107, 7.938], [10.202, 5.732, 7.011], [10.251, 9.676, 16.344], [7.892, 6.78, 6.299], [8.597, 5.654, 7.243], [3.987, 2.076, 7.526], [8.492, 9.428, 6.06], [9.358, 6.027, 11.079], [1.578, 4.713, 12.06], [3.952, 6.446, 9.974], [5.57, 3.976, 12.665], [5.31, 1.259, 7.157], [0.48, 10.253, 5.502], [3.43, 1.953, 10.177], [3.064, 2.584, 8.724], [1.274, 10.231, 9.962], [4.13, 7.859, 12.042], [2.675, 5.5, 9.359], [2.752, 7.525, 12.957], [9.113, 4.686, 11.928], [9.173, 1.13, 17.425], [3.243, 7.648, 14.44], [1.997, 9.33, 21.714], [4.662, 8.314, 18.842], [5.648, 6.703, 19.399], [2.445, 9.174, 16.586], [8.995, 9.33, 21.712], [4.411, 6.812, 15.862], [2.042, 5.911, 18.947], [3.747, 9.004, 23.526], [4.374, 2.751, 19.215], [7.185, 5.297, 19.878], [10.057, 0.022, 19.663], [1.992, 1.357, 21.512], [9.157, 1.913, 19.38], [0.278, 5.497, 19.939], [5.374, 5.718, 17.534], [5.496, 4.078, 21.712], [0.38, 2.583, 19.78], [8.997, 4.082, 21.716], [5.588, 1.105, 19.417], [6.374, 0.04, 15.153], [3.746, 1.311, 23.466], [0.245, 6.563, 23.477], [3.748, 10.443, 21.996], [7.185, 3.724, 16.458], [7.246, 6.562, 23.472], [1.997, 4.082, 21.711], [2.847, 6.486, 17.003], [7.314, 0.116, 19.876], [3.674, 0.295, 19.912], [3.111, 9.439, 18.378], [0.249, 3.752, 23.525], [8.15, 5.92, 17.278], [5.496, 7.858, 23.102], [0.245, 10.445, 21.997], [5.504, 3.709, 17.715], [7.245, 3.752, 23.527], [2.169, 3.817, 18.244], [0.245, 9.006, 23.525], [8.994, 1.358, 21.515], [6.868, 2.466, 18.78], [2.274, 2.758, 16.571], [3.845, 5.578, 19.844], [0.604, 1.562, 15.835], [0.9, 7.943, 16.832], [8.623, 9.334, 18.803], [8.995, 7.858, 23.103], [8.997, 6.609, 21.518], [3.747, 6.562, 23.474], [5.495, 2.606, 23.102], [5.494, 1.357, 21.516], [0.246, 1.312, 23.468], [8.984, 6.143, 19.179], [7.244, 9.003, 23.526], [1.829, 7.988, 18.846], [5.494, 6.605, 21.518], [4.23, 3.033, 16.392], [8.996, 2.607, 23.101], [1.995, 7.859, 23.106], [0.47, 5.827, 17.463], [7.506, 7.772, 19.431], [0.246, 5.197, 22.003], [5.497, 9.328, 21.71], [3.747, 5.196, 22.001], [7.247, 1.311, 23.473], [2.344, 2.19, 19.571], [7.247, 5.194, 22.0], [1.995, 6.609, 21.521], [1.996, 2.607, 23.098], [7.247, 10.445, 21.999], [3.746, 3.753, 23.526], [7.801, 9.83, 12.91], [5.519, 8.468, 10.137], [9.487, 4.447, 15.769], [8.435, 4.458, 16.926], [1.55, 4.266, 15.481], [9.939, 0.659, 16.167], [5.419, 8.505, 16.146], [4.906, 7.244, 10.905], [9.822, 7.863, 18.317], [6.131, 9.792, 16.518], [9.054, 3.894, 18.234], [2.289, 1.129, 17.938], [5.628, 6.052, 14.284], [8.921, 0.761, 14.933]]}, "structure_after_r2SCAN": {"cell_angstrom": [10.5, 10.5, 29.0], "elements": "Si O O O O Si Si O O O Si O Si O O Si Si O Si Si O O O O O O O Si O O Si O O O O O O O Si O Si Si O O Si O Si O O O O Si O O O O Si O O O Si O O Si O O Si O O Si Si Si O O O O Hf O O Hf Hf O O O O O Hf O O O O O Hf O O O Hf O O O O O O Hf O O Hf Hf Hf O O O O O Hf O O Hf Hf Hf O O Hf O O Hf O O O O Hf Hf O O Hf O Hf O Hf Hf O Hf Hf O O O O P O P O P O P O O O O", "tags": "11111010010010001101010101001101001111001001101010010010000111100101101111211121121112111212112221221111212212122111111222222121212211222212222211111111111111", "positions_angstrom": [[6.256, 5.411, 12.902], [6.017, 6.382, 11.437], [1.728, 8.508, 12.081], [5.262, 0.075, 17.097], [7.848, 5.062, 12.86], [1.683, 9.349, 6.196], [9.111, 7.025, 9.856], [3.358, 4.165, 8.792], [4.925, 0.256, 5.953], [8.562, 8.439, 10.516], [9.61, 0.079, 6.38], [5.833, 0.377, 8.42], [3.087, 1.885, 11.735], [0.012, 7.313, 9.072], [5.95, 8.423, 5.624], [5.747, 9.278, 8.69], [7.968, 2.151, 10.274], [2.414, 3.293, 12.156], [7.364, 8.308, 6.468], [5.876, 2.506, 12.18], [2.105, 6.207, 8.039], [0.072, 4.442, 12.553], [8.967, 1.576, 6.202], [7.113, 1.944, 13.055], [4.511, 8.769, 7.745], [8.38, 0.625, 10.612], [7.072, 8.589, 8.051], [4.584, 9.181, 6.15], [8.804, 3.349, 10.999], [2.132, 0.656, 12.16], [1.116, 0.447, 8.501], [4.524, 1.662, 12.442], [8.209, 4.13, 6.892], [3.106, 8.949, 5.473], [0.524, 6.822, 14.717], [2.382, 5.937, 12.612], [6.399, 2.378, 10.636], [7.585, 9.647, 16.744], [8.014, 2.541, 7.124], [8.266, 6.064, 8.792], [0.491, 5.36, 15.417], [0.682, 6.831, 7.667], [0.907, 7.991, 6.589], [10.205, 9.983, 12.009], [8.711, 9.788, 11.455], [1.533, 2.036, 8.486], [7.626, 0.616, 13.814], [8.243, 2.182, 8.696], [1.561, 5.094, 10.424], [2.145, 10.183, 7.508], [6.48, 2.259, 6.716], [1.24, 9.954, 11.549], [10.131, 0.107, 7.938], [10.202, 5.732, 7.011], [10.324, 9.707, 15.803], [7.892, 6.78, 6.299], [8.597, 5.654, 7.243], [3.987, 2.076, 7.526], [8.492, 9.428, 6.06], [9.351, 6.036, 11.07], [1.584, 4.673, 12.031], [3.976, 6.438, 9.907], [5.506, 4.042, 12.476], [5.31, 1.259, 7.157], [0.48, 10.253, 5.502], [3.434, 1.904, 10.146], [3.064, 2.584, 8.724], [1.277, 10.216, 9.937], [4.091, 7.87, 11.944], [2.675, 5.5, 9.359], [2.723, 7.493, 12.87], [9.102, 4.682, 11.899], [9.455, 1.298, 16.876], [3.269, 7.709, 14.301], [2.057, 9.359, 21.192], [4.69, 8.025, 17.795], [5.721, 6.612, 18.893], [2.461, 9.265, 16.125], [9.055, 9.359, 21.19], [4.504, 6.993, 15.752], [2.094, 5.92, 18.462], [3.807, 9.032, 23.004], [4.455, 2.774, 18.65], [7.239, 5.278, 19.34], [10.119, 0.052, 19.149], [2.052, 1.386, 20.99], [9.249, 1.937, 18.834], [0.316, 5.507, 19.423], [5.417, 5.58, 17.082], [5.556, 4.107, 21.19], [0.436, 2.65, 19.26], [9.057, 4.11, 21.194], [5.65, 1.158, 18.93], [6.484, 0.413, 14.948], [3.805, 1.34, 22.944], [0.305, 6.592, 22.955], [3.807, 10.471, 21.474], [7.269, 3.755, 15.83], [7.306, 6.59, 22.95], [2.057, 4.11, 21.189], [2.794, 6.461, 16.576], [7.368, 0.155, 19.384], [3.781, 0.247, 19.394], [3.22, 9.443, 17.853], [0.308, 3.781, 23.003], [8.163, 5.976, 16.702], [5.556, 7.886, 22.58], [0.305, 10.473, 21.475], [5.589, 3.602, 17.068], [7.304, 3.781, 23.005], [2.244, 3.84, 17.726], [0.305, 9.034, 23.003], [9.054, 1.387, 20.993], [6.951, 2.41, 18.131], [2.348, 2.752, 16.043], [3.895, 5.609, 19.359], [0.845, 1.495, 15.203], [0.944, 7.981, 16.372], [8.658, 9.304, 18.436], [9.055, 7.887, 22.581], [9.057, 6.638, 20.996], [3.807, 6.59, 22.952], [5.555, 2.635, 22.58], [5.553, 1.386, 20.994], [0.305, 1.34, 22.946], [9.059, 6.118, 18.611], [7.304, 9.032, 23.004], [1.909, 8.035, 18.36], [5.554, 6.634, 20.996], [4.289, 2.922, 15.776], [9.056, 2.635, 22.579], [2.055, 7.888, 22.584], [0.454, 5.842, 16.988], [7.5, 7.756, 18.946], [0.306, 5.225, 21.481], [5.557, 9.357, 21.188], [3.807, 5.224, 21.479], [7.306, 1.339, 22.951], [2.398, 2.244, 19.053], [7.306, 5.222, 21.478], [2.054, 6.638, 20.999], [2.056, 2.635, 22.576], [7.307, 10.473, 21.477], [3.806, 3.781, 23.004], [7.729, 9.86, 12.764], [5.525, 8.482, 10.113], [9.56, 4.496, 15.235], [8.475, 4.518, 16.354], [1.61, 4.288, 15.0], [10.124, 0.706, 15.631], [5.663, 8.674, 15.448], [4.902, 7.25, 10.852], [9.871, 7.884, 17.839], [6.238, 9.892, 16.103], [9.061, 3.973, 17.688], [2.341, 1.168, 17.456], [5.606, 6.089, 14.159], [9.076, 0.898, 14.453]]}, "run_times": ["melt and quench of 2 cells with the learned potential PET-MAD, 64 runs (158 atoms): 2,179 to 6,415 s each on 4 vCPUs (AMD EPYC, Intel Xeon).", "r²SCAN relaxation, 128 runs (158 atoms): 103 to 735 s each on 16 vCPUs (AMD EPYC, Intel Xeon).", "HSE06 single point, 4 runs (158 atoms): 361 to 470 s each on 16 vCPUs (AMD EPYC)."]}